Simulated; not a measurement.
{"formula": "KTaI3Cl3", "space_group": "R3m", "property": "refractive index and optical absorption", "method": {"name": "r²SCAN with spin–orbit coupling, by independent particles, with the shift that would give HSE06's gap without the coupling, and without excitons, local fields or phonons", "program": "dft", "known_error": "In our tests it missed 15 measured gaps of compounds of Tl, Pb or Bi by 0.4 eV on average, mostly too low, and eight refractive indices were 4% too high."}, "notes": ["Each transition is smeared by 0.1 eV, which limits how well an onset is placed.", "The onsets share the error of HSE06's gap. We have no test on such crystals, and in our tests on other compounds of early transition metals HSE06 was usually wider than the measured gap, mostly an edge of absorption, by 0.4 to 1.0 eV.", "The remaining notes are on the crystal's structure and ground state.", "The gap of a halide in r²SCAN+rVV10 is typically 25 to 35% too narrow, by our tests.", "With spin–orbit coupling a gap in r²SCAN+rVV10 is usually too narrow, so it needn't be nearer the real one than the gap without."], "caution": "The crystal's structure or ground state is in some doubt; see the notes after the results.", "values": {"refractive_index_at_long_wavelengths": 2.14, "electronic_permittivity": 4.57, "refractive_index_at_589_nm": 2.53, "refractive_index_at_589_nm_by_polarisation": {"across c": 2.63, "along c": 2.38}, "birefringence_at_long_wavelengths": 0.111, "birefringence_at_589_nm": 0.248, "abbe_number": null, "onset_of_direct_absorption_at_1_per_μm_eV": 1.74, "onset_above_band_gap_eV": 0.1, "onset_of_direct_absorption_at_10_per_μm_eV": 1.99, "direct_absorption_at_589_nm_per_μm": 13, "efficiency_of_an_ideal_solar_cell_0.5_μm_thick_by_direct_absorption_percent": 27.1}, "structure": {"cell": {"a": 7.801, "c": 17.716}, "sites": [["K", "3a", 0, 0, 0], ["Ta", "3a", 0, 0, 0.2357], ["I", "9b", 0.1652, 0.8348, 0.3261], ["Cl", "9b", 0.1902, 0.8098, 0.8264]], "relaxed_in": "r²SCAN+rVV10", "starting_structure": "a calculated one, made by putting other elements into a structure from the Materials Project or the Crystallography Open Database and relaxing it with the learned potential PET-OMat"}, "ground_state": {"method": "r²SCAN+rVV10", "program": "dft", "energy_above_hull_meV_per_atom": 68, "magnetic_order": "none"}, "notes_on_the_results": {"notes": ["Every transition is moved up by 0.57 eV, which without the coupling would make the least direct gap 1.95 eV, as in HSE06. The coupling narrows r²SCAN's least direct gap by 0.32 eV, to 1.06 eV, which the shift makes 1.63 eV. It narrows r²SCAN's band gap by 0.32 eV, and the same change turns the 1.95 eV in HSE06 into 1.63 eV.", "Some polarisation reaches 1 per μm at 1.72 eV, and at 1.89 eV all of them do, a spread of 0.18 eV. By axis, it is first reached at 1.72 eV across c and 1.89 eV along c.", "Up to 9 eV, the mean ε₂, smoothed by 0.1 eV, has peaks of 3.3 at 2.2 eV, 3.8 at 3.0 eV and 3.8 at 8.4 eV.", "Light of 589 nm lies above the direct gap, so the index there is the real part of a complex one, which we haven't tested and which can change fast with the wavelength. The mean index doesn't rise from 656 nm to 486, where it is 2.72 and 2.23, so it has no Abbe number.", "Sunlight (AM1.5G) offers 24.5 mA/cm² above the band gap of 1.63 eV, of which a film 500 nm thick on a mirror, with no reflection at its front, absorbs 22.1. With only the radiative loss of a perfect absorber with that gap, a film's efficiency would be 27.1%.", "Without the coupling, by the same functional and shift, absorption would reach 1 per μm at 1.95 eV, which is at its band gap of 1.95 eV; the spread between polarisations would be 0.23 eV; at 589 nm the absorption would be 12 per μm and the index 2.70; a film's efficiency would be 23.8%.", "The remaining notes are on the crystal's structure and ground state.", "The crystal's relaxation moved far from the starting structure."]}, "run_times": {"this_property": ["r²SCAN single point, 2 runs (8 atoms): 11 s (3×3×3 k-mesh) and 28 s (5×5×5 k-mesh) on 4 vCPUs (Intel Xeon).", "r²SCAN single point with band energies, 2 runs (8 atoms, 3×3×3 k-mesh): 17 s (bands at 23 k-points) and 30 s (bands at 50 k-points) on 4 vCPUs (Intel Xeon).", "HSE06 single point with band energies (8 atoms, 4×4×4 k-mesh, bands at 2 k-points): 58 s on 16 vCPUs (Intel Xeon).", "r²SCAN+SOC single point with band energies (8 atoms, 3×3×3 k-mesh, with a search for the band edges over many further k-points): 13 s on 16 vCPUs (Intel Xeon).", "r²SCAN+SOC single point with independent-particle optics (8 atoms, 4×4×4 k-mesh, 16×16×16 k-mesh for the optics, 210 bands): 9.5 min on 16 vCPUs (Intel Xeon).", "r²SCAN single point with independent-particle optics (8 atoms, 4×4×4 k-mesh, 16×16×16 k-mesh for the optics, 105 bands): 93 s on 16 vCPUs (Intel Xeon).", "r²SCAN single point with independent-particle optics (8 atoms, 4×4×4 k-mesh, 105 bands, k·p interpolation between the k-points): 79 s on 4 vCPUs (Intel Xeon).", "Together these used 3.5 vCPU-hours."]}}